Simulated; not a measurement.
{"formula": "Cu2MgSiTe3S", "space_group": "Cm", "property": "point defect", "of": {"defect": "Cu vacancy"}, "method": {"name": "HSE06 supercell at one k-point, with the atoms held where r²SCAN+rVV10 left them after a search in PBEsol, and corrected for its size", "program": "VASP 6.6.1, with our DFT code for the band gap and the permittivities, and pydefect 0.10.1 for the correction"}, "notes": ["Charges from +1 to −1 were calculated, in a supercell of 48 atoms whose images lie 10.9 Å apart. There, at one mean-value k-point, away from Γ, VASP relaxed six defect structures with PBEsol, and then, with r²SCAN+rVV10, the best at each charge that the defect held. A relaxation stops, often at its first step in the second functional, once it is predicted to gain under 4 meV more in the first or 8 meV in the second, and that gain is counted. One that runs out of steps may have up to 50 meV left. The size correction (after Kumagai and Oba) uses a static permittivity of 9.8 to 10.7 by axis.", "A shallow level's depth isn't the hybrid's own, since the model takes its mass and permittivity from the study in r²SCAN.", "The remaining notes are on the crystal's structure and ground state.", "r²SCAN+rVV10 puts Cu's and Ag's filled d levels too high, so such a compound's gap is typically 0.6 to 1.1 eV too narrow, and can close."], "caution": "Some of these results are doubtful; see the notes after them.", "structure": {"cell": {"a": 8.384, "b": 8.391, "c": 6.968, "beta": 125.8}, "sites": [["Cu", "4b", 0, 0.225, 0], ["Mg", "2a", 0.4545, 0, 0.4455], ["Si", "2a", 0.0048, 0, 0.4664], ["Te", "2a", 0.6314, 0, 0.2041], ["Te", "4b", 0.1253, 0.2365, 0.7413], ["S", "2a", 0.0916, 0, 0.2256]], "relaxed_in": "r²SCAN+rVV10", "starting_structure": "a calculated one from the Open Quantum Materials Database"}, "values": {"host_band_gap_eV": 1.72, "stable_charges": [0, -1], "transition_levels": [{"charges": "0/-1", "above_valence_band_eV": 0.06, "below_conduction_band_eV": 1.66, "kind": "shallow acceptor"}]}, "ground_state": {"method": "r²SCAN+rVV10", "program": "our DFT code", "energy_above_hull_meV_per_atom": 87, "magnetic_order": "none"}, "notes_on_the_results": {"notes": ["VASP then ran HSE06 on two of the defect's structures and on the perfect cell, with the atoms held. Those are the states that were stable in r²SCAN or might become so, and the hybrid hasn't tested any other charge. The valence-band top is the perfect cell's highest level, moved by r²SCAN's step from its k-point to the true top, and the gap of 1.7 eV is HSE06's by our DFT code. These values leave out spin–orbit coupling, which narrows the ground state's gap by 0.08 eV.", "As the Fermi level rises through the gap, the defect's charge goes from 0 to −1. (0/−1) is shallow: no deeper state of its hole was found, and a hydrogen-like model with a calculated band mass of 0.46 free-electron masses binds it by roughly 0.058 eV. No positive state was found to be stable in the gap.", "Counting from the valence-band top, the study from r²SCAN+rVV10's energies, in the same gap, has (0/−1) shallow, about 0.058 eV from the valence-band top by a hydrogen-like model.", "At a charge of −1, its nearest S (at first 2.28 Å away) moves by under 0.05 Å on average, and its 3 nearest Te (at first 2.56 to 2.59 Å away) move about 0.15 Å inwards.", "In HSE06 some of the charge is in a band at a charge of 0, so that state is left out.", "These further numbers aren't settled. A state at a charge of 0 isn't counted, since some of the charge is in a band. If it is counted, then by HSE06's own states, at 0 and −1, (0/−1) lies 0.02 eV above the valence-band top. The energy of so spread a hole depends on the cell. At its one k-point, the perfect crystal's highest filled level lies 0.24 eV below the valence-band top, and the hole gains up to 0.11 eV by exchange with itself."], "on_the_method": {"known_error": "This sort of defect wasn't checked systematically, but donors' levels deeper than 0.1 eV were 0.3 eV from measured ones on average, and anion vacancies' 0.5 eV."}}, "run_times": {"this_property": ["Our DFT code, r²SCAN single point, 2 runs (8 atoms): 10 s (60 k-points) and 24 s (200 k-points) on 4 vCPUs (AMD EPYC).", "Our DFT code, r²SCAN single point with band energies, 2 runs (8 atoms, 60 k-points): 10 s (bands at 21 k-points) and 30 s (bands at 106 k-points) on 4 vCPUs (AMD EPYC).", "Our DFT code, HSE06 single point with band energies (8 atoms, 75 k-points, bands at 5 k-points): 2.0 min on 16 vCPUs (AMD EPYC).", "Our DFT code, r²SCAN single point with band energies (8 atoms, 100 k-points, bands at 4 k-points): 13 s on 4 vCPUs (AMD EPYC).", "Our DFT code, r²SCAN DFPT Γ-point phonons, permittivity and Born charges with their ground state (8 atoms, 120 k-points, further k-points of its own for the field's response): 71 s on 16 vCPUs (AMD EPYC).", "pydefect, finite-size charge corrections, 6 runs: 2 to 3 s each on 4 vCPUs (AMD EPYC), summing to 17 s.", "Its runs, timed or not, include those on the perfect crystal, and the semilocal search for the defect's structures."]}}